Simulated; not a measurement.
{"formula": "BaFeSi4O10", "space_group": "P2_12_12", "property": "orbital make-up of the electronic states", "method": {"name": "r²SCAN+U (U = 2.5 eV on Fe), with Löwdin's projections of the states", "program": "our DFT code", "known_error": "In our tests on eleven compounds of Cr to Ni, VASP's U, which acts on other orbitals than our DFT code's, gave the d states 1 to 9 points more of the valence edge, in one made the lowest empty state another band's, and moved the d states' centre up by up to 0.4 eV and the anion's p down by up to 0.6 in the five where those were compared, while another choice of orbitals often changes a share by 10 to 60% of itself."}, "notes": ["Our DFT code projects the states on free atoms' orbitals, made orthogonal by Löwdin's method, and our own script averages over energy, so counts and shares are approximate.", "A shell's centre is the mean energy of the middle 80% of its filled states, over all its element's atoms, and its marks are the means around their 10% and 90% points. Its count includes its share of the bonds, so a formally empty shell has one too.", "What a shell has below the lowest energy that is counted, as in the 2s bands of N, O and F, is left out, so its count can be short.", "Energies are from the valence-band top, and states are counted down to −12 eV, or −17 for Ba 5p. A shell may have gaps between its marks, so its centre is a mean and needn't be a level. Weight in a distant band can pull a mark far out, and the centre too.", "The U lowers the filled states of the shell that it acts on and raises the empty ones, so these figures depend on its size.", "The shares of the highest filled and the lowest empty state are means over any states that are degenerate with them. Those within 0.3 eV can differ, since a flatter band nearby can outweigh that state.", "The rest of the states lies in shells that aren't named, such as most elements' outer s, or in no orbital, as between the atoms. At the lowest empty state it is so large that the named shells are a poor description. Most metals' empty p shells aren't projected on, so their neighbours' counts and shares take in part of that weight.", "The empty d shell of Ba is projected on for the shares, and not for the counts.", "The d shell of Ba is wide enough to take in part of the neighbours' states, so its weight in the filled states can be too high.", "These states are calculated without spin–orbit coupling, which would split Ba 5p.", "The remaining notes are on the crystal's structure and ground state.", "In our tests on oxides, the gap in r²SCAN with a U missed measured ones by 0.5 eV on average, and was about as often too wide as too narrow.", "r²SCAN+U can choose the wrong magnetic order, or give one to a crystal that really has none."], "caution": "The crystal's structure or ground state is in some doubt; see the notes after the results.", "values": {"filled_shells": {"Ba 5p": {"electrons_per_atom": 5.9, "centre_eV": -11.79, "lower_mark_eV": -11.9, "upper_mark_eV": -10.9}, "Fe 3d": {"electrons_per_atom": 6.1, "centre_eV": -3.25, "lower_mark_eV": -5.8, "upper_mark_eV": -0.2}, "Si 3p": {"electrons_per_atom": 0.9, "centre_eV": -6.54, "lower_mark_eV": -9.3, "upper_mark_eV": -3.4}, "O 2p": {"electrons_per_atom": 5.2, "centre_eV": -4.53, "lower_mark_eV": -8.7, "upper_mark_eV": -2.3}}, "shares_within_0.3_eV_of_the_valence_band_top_percent": {"Fe 3d": 84, "O 2p": 5, "Ba 5d": 1, "Si 3p": 1, "the rest": 10}, "shares_within_0.3_eV_of_the_conduction_band_bottom_percent": {"Fe 3d": 87, "O 2p": 4, "Si 3p": 1, "Ba 5d": 1, "the rest": 7}, "shares_of_the_highest_filled_state_percent": {"Fe 3d": 85, "O 2p": 4, "Si 3p": 1, "the rest": 10}, "shares_of_the_lowest_empty_state_percent": {"Si 3p": 2, "Fe 3d": 2, "O 2p": 1, "the rest": 95}, "other_spins_edge_below_the_valence_band_top_eV": 0.52, "other_spins_edge_above_the_conduction_band_bottom_eV": 0.19, "top_and_bottom_have_opposite_spins": true}, "structure": {"cell": {"a": 7.416, "b": 7.564, "c": 8.084}, "sites": [["Ba", "2a", 0, 0, 0.0236], ["Fe", "2b", 0, 0.5, 0.81], ["Si", "4c", 0.1846, 0.2798, 0.3279], ["Si", "4c", 0.2426, 0.6844, 0.2948], ["O", "4c", 0.0274, 0.7194, 0.2731], ["O", "4c", 0.1499, 0.2762, 0.8528], ["O", "4c", 0.1923, 0.2552, 0.5263], ["O", "4c", 0.2259, 0.6266, 0.7769], ["O", "4c", 0.2251, 0.9705, 0.7194]], "relaxed_in": "r²SCAN+U (U = 2.5 eV on Fe)", "starting_structure": "a calculated one from the Materials Project"}, "ground_state": {"method": "r²SCAN+U", "program": "our DFT code", "energy_above_hull_meV_per_atom": 0, "magnetic_order": "ferromagnetic", "kind_of_order_is_decided_in_this_method": false}, "notes_on_the_results": {"notes": ["The highest energy at which Ba 5p holds most of the states is −11.67 eV, and the next band begins 0.55 eV above that.", "The remaining notes are on the crystal's structure and ground state.", "The magnetic order is undecided, since the lowest states are too close to rank with confidence.", "The gap depends on the order: in r²SCAN+U and on the same k-points, another state, with opposed spins and no net moment, has a gap that is 0.10 eV wider.", "The electrons with a U may settle in several states, and this is the lowest that a search found in this cell."]}, "run_times": {"this_property": ["Our DFT code, r²SCAN+U single point with density of states, 2 runs (32 atoms, 48 k-points, 448-point k-mesh for the density of states, spin-polarised): 2.6 min each on 16 vCPUs (AMD EPYC).", "Of these, the runs added for the analysis of the shells (methods run: r²SCAN+U) used 42 vCPU-minutes.", "Of these, the runs added for the analysis of the band edges (methods run: r²SCAN+U) used 42 vCPU-minutes.", "A calculation may also rest on runs that weren't added for it."]}}